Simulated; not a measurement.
{"material": "amorphous Sb₂₉As₁₈Te₅₃", "family": "selector and phase-change alloys", "design": {"base": "Te", "second": "Sb", "second_percent": 29, "third": "As", "third_percent": 18, "fourth": null, "fourth_percent": 0}, "nominal_atomic_percent": {"As": 18.0, "Sb": 29.0, "Te": 53.0}, "method": "One cell of this glass, which learned potentials quenched from the melt and DFT then relaxed. One cell's values scatter about the glass's. The melts were cooled under a load, which was chosen to bring six trial glasses near their measured densities. So fast a quench leaves more disorder than a real glass has, and the composition may really crystallise or unmix. The cells were relaxed in r²SCAN+rVV10 at one k-point, without spin, first by VASP and then more tightly by our DFT code, which moved this cell's atoms by up to 0.99 Å. The density, the neighbours, the spectrum and HSE06's levels are our DFT code's, of the cells as it left them. The moduli, the formation energy and any dielectric constant are VASP's, of the cells as VASP had left them. A cell counts as relaxed if no force is over 0.15 eV/Å. A learned potential proposes how the ions follow a strain or a field, and directions in which it slides are pinned. That can leave one cell's modulus a fifth too high. The moduli are Voigt's averages, an upper bound. Neighbours are counted within 0.4 Å of the sum of their covalent radii but not across four-membered rings, and their means are over the atoms. The mean bond length averages each kind of bond's median. The formation energy is from the elements' crystals and molecules, whose runs had their own cutoff and k-meshes, with no correction. The electrons' responses are plain r²SCAN's. The spectrum is our DFT code's, of independent electrons on a 2×2×2 mesh, with the empty bands raised by HSE06's shift. Tauc's line is fitted where α is 100,000 to 400,000 per cm. The index is at 1550 nm, from that spectrum alone. The index leaves out the defects' absorption, below the Tauc gap or under 0.25 eV in r²SCAN. From that cut up to the foot of the range of Tauc's fit, or to 0.2 eV above the cut if that is higher, ε₂ is capped by a curve of Tauc's form, (1 − cut/E)², which is scaled to meet the spectrum there, so that ε₂ falls to zero with no step. That shape is a choice. The cut, and the share of ε₂ that the cap keeps, are the whole glass's. A nearly gapless cell's index can be a fifth from the others'. In plain r²SCAN this cell's gap is 0.65 eV at Γ, but 0.49 eV on the spectrum's mesh, so a gap at Γ overstates its band gap.", "check_against_measurements": {"summary": "Against measurements on chalcogenide films and glasses, this method's mean error, and its root-mean-square error in a change, were: density 3% low and 4% (32 cases, and 1 with no value); Young's modulus 14% low and 20% (32 cases); index 7% high and 11% (18 cases); dielectric constant κ 4% high and 24% (8 cases, and 2 with no value); Tauc gap 22% low and 29% (27 cases). Over amorphous materials of all sorts, they were 1% high and 2% for 50 bond lengths, and 1% high and 13% for 53 coordination numbers. Between like materials the Tauc gap did no better than predicting no change. There were too few cases to judge dielectric constant κ. No formation energy or thermal conductivity was compared. The check didn't have the cap on the spectrum, or our DFT code's relaxation, spectra and levels, so the errors with those are untested.", "properties": {"density": {"bar": "met", "least_change_taken_as_resolved": "10%"}, "Young's modulus": {"bar": "missed, with an error in a change of 20%, against a bar of 13% and 44% for predicting no change", "least_change_taken_as_resolved": "22%"}, "refractive index": {"bar": "missed, with an error in a change of 11%, against a bar of 3.5% and 22% for predicting no change", "least_change_taken_as_resolved": "13%"}, "mean bond length": {"bar": "missed, with an error in a change of 2.7% among films, against a bar of 2% and 22% for predicting no change", "least_change_taken_as_resolved": "4%"}, "mean coordination number": {"bar": "missed, with an error in a change of 13% (15% among films), against a bar of 10% and 69% for predicting no change", "least_change_taken_as_resolved": "17%"}}, "failed": {"Tauc gap, between like materials": "an error in a change of 29%, against a bar of 9% and 24% for predicting no change"}}, "atoms_in_the_cell": {"As": 18, "Sb": 30, "Te": 54}, "density_g_per_cm3": 5.784, "youngs_modulus_gpa": null, "mean_coordination": 2.667, "mean_bond_length_angstrom": 2.81, "formation_energy_ev_per_atom": 0.041, "refractive_index": 4.922, "tauc_gap_ev": 0.681, "bulk_modulus_gpa": null, "shear_modulus_gpa": null, "hse06_gap_between_levels_at_gamma_ev": 0.91, "failures": ["It gave no response to a field. As VASP had left it, its gap in r²SCAN is under 0.25 eV, which is too narrow for a finite field."], "structure_from_the_learned_potential": {"cubic_cell_side_angstrom": 14.813, "positions_angstrom": {"As": [[1.996, 5.675, 13.893], [3.687, 1.279, 8.811], [0.366, 7.133, 10.651], [9.485, 9.065, 7.293], [14.087, 10.181, 8.203], [2.355, 12.348, 10.775], [6.111, 13.566, 1.787], [13.623, 7.425, 3.136], [8.252, 14.638, 2.5], [9.404, 11.045, 12.444], [7.145, 1.433, 13.382], [5.517, 2.613, 7.785], [7.375, 8.036, 6.248], [13.72, 11.791, 1.574], [6.8, 11.332, 10.387], [10.419, 12.911, 4.59], [8.593, 5.98, 6.889], [4.22, 2.401, 10.921]], "Sb": [[5.961, 0.295, 11.206], [4.264, 6.426, 12.596], [9.383, 3.539, 10.047], [2.106, 1.796, 12.499], [3.282, 12.354, 3.128], [12.78, 2.851, 2.615], [1.015, 8.999, 1.605], [13.295, 9.008, 10.424], [14.251, 13.163, 3.822], [12.714, 3.064, 12.441], [4.604, 10.656, 6.677], [9.899, 2.173, 5.43], [5.458, 11.522, 12.85], [13.266, 13.343, 11.432], [0.834, 5.446, 3.299], [13.029, 1.682, 7.832], [3.599, 5.053, 6.439], [7.413, 7.539, 11.9], [12.116, 6.255, 5.085], [5.471, 1.683, 5.207], [11.697, 13.28, 0.58], [1.042, 13.0, 14.613], [14.424, 5.743, 8.497], [12.511, 6.421, 0.906], [2.504, 8.135, 9.441], [0.87, 14.559, 10.181], [7.885, 7.253, 2.44], [8.89, 5.664, 13.631], [11.942, 9.961, 2.745], [1.525, 1.246, 5.516]], "Te": [[6.852, 11.083, 4.977], [0.357, 3.926, 11.4], [10.658, 4.745, 3.053], [3.491, 3.523, 14.387], [7.844, 14.719, 5.126], [9.729, 0.915, 13.258], [1.284, 11.06, 4.624], [4.944, 1.101, 1.775], [11.817, 11.081, 13.377], [2.868, 6.781, 1.345], [1.814, 2.886, 7.871], [1.745, 11.049, 8.494], [10.08, 8.393, 4.768], [3.178, 3.466, 4.102], [10.104, 8.163, 0.648], [5.617, 8.487, 8.18], [5.89, 9.278, 1.811], [14.276, 8.183, 14.205], [14.023, 3.637, 5.118], [7.477, 1.216, 8.842], [12.25, 11.924, 8.971], [7.327, 13.283, 14.259], [0.12, 14.106, 7.487], [10.887, 14.809, 7.092], [3.842, 8.879, 4.221], [7.188, 9.51, 14.051], [5.198, 12.705, 8.879], [5.355, 6.509, 4.43], [1.379, 6.939, 6.438], [7.187, 3.85, 12.178], [12.46, 11.297, 5.273], [11.348, 5.354, 11.411], [8.645, 11.524, 7.057], [10.382, 2.873, 0.347], [3.766, 14.26, 5.798], [3.01, 10.814, 0.581], [11.832, 1.194, 10.386], [6.655, 5.472, 0.642], [1.764, 14.607, 2.212], [3.545, 5.424, 10.06], [7.489, 5.512, 9.214], [13.789, 0.255, 14.058], [8.848, 13.028, 10.669], [3.381, 9.092, 12.01], [11.642, 0.06, 3.27], [9.591, 11.6, 2.323], [9.679, 8.923, 10.893], [0.332, 11.217, 12.148], [7.526, 4.259, 5.199], [3.459, 14.013, 13.23], [7.566, 2.329, 1.828], [12.194, 7.449, 8.201], [10.998, 3.924, 7.51], [14.757, 4.022, 0.97]]}}, "structure_relaxed_by_dft": {"cubic_cell_side_angstrom": 15.058, "positions_angstrom": {"As": [[2.179, 5.846, 14.117], [3.563, 1.273, 9.111], [0.258, 6.784, 10.295], [9.666, 9.088, 7.244], [14.695, 10.134, 8.382], [2.244, 12.657, 11.06], [6.683, 13.893, 1.658], [13.973, 7.489, 3.158], [8.828, 0.127, 1.968], [9.506, 11.226, 13.054], [7.234, 1.79, 13.455], [5.282, 2.66, 7.962], [7.533, 8.061, 6.358], [14.006, 11.922, 1.681], [7.127, 11.404, 10.583], [10.713, 13.232, 4.836], [8.894, 6.011, 6.953], [4.245, 2.433, 11.174]], "Sb": [[6.131, 0.458, 11.361], [4.393, 6.663, 12.724], [9.619, 3.717, 10.274], [2.206, 1.925, 12.854], [3.44, 12.828, 3.114], [12.643, 2.876, 2.244], [1.152, 9.231, 1.556], [13.438, 9.085, 10.5], [14.601, 13.138, 3.992], [13.179, 3.489, 12.514], [4.901, 10.829, 7.004], [10.14, 2.269, 5.505], [5.544, 11.788, 12.81], [13.467, 13.602, 11.746], [0.653, 5.392, 3.279], [13.044, 1.733, 7.989], [3.458, 4.99, 6.522], [7.443, 7.946, 12.059], [12.261, 6.263, 4.89], [5.353, 1.465, 5.517], [12.021, 13.506, 0.778], [1.017, 13.336, 14.975], [14.431, 5.733, 8.038], [12.845, 6.786, 0.797], [2.604, 7.786, 9.359], [0.708, 14.807, 10.401], [7.717, 7.426, 2.581], [8.791, 6.143, 13.98], [12.184, 10.204, 2.88], [1.265, 0.955, 5.963]], "Te": [[7.057, 11.258, 5.177], [0.645, 4.393, 11.408], [10.719, 4.879, 2.941], [3.403, 3.602, 14.829], [8.454, 14.894, 4.558], [9.774, 1.035, 13.341], [1.718, 11.157, 4.577], [5.227, 1.027, 1.866], [11.984, 11.303, 13.876], [2.949, 6.979, 1.349], [1.528, 2.738, 8.206], [1.988, 11.209, 8.858], [10.312, 8.456, 4.723], [3.213, 3.049, 4.428], [9.666, 8.466, 0.86], [5.928, 8.581, 8.392], [5.741, 9.581, 2.458], [14.651, 8.412, 14.369], [14.106, 3.475, 4.784], [7.401, 1.464, 8.978], [12.659, 11.596, 9.238], [7.353, 13.557, 14.177], [14.889, 14.136, 7.821], [10.762, 0.166, 7.416], [3.947, 8.708, 4.467], [6.348, 9.472, 14.175], [5.556, 12.813, 9.06], [5.357, 6.207, 4.759], [1.273, 6.839, 6.025], [7.327, 4.131, 12.299], [12.877, 11.195, 5.415], [11.5, 5.54, 11.594], [9.002, 11.634, 7.113], [10.472, 3.15, 15.01], [3.606, 14.339, 6.113], [3.055, 11.206, 0.586], [12.256, 1.423, 10.701], [6.574, 5.718, 0.639], [1.674, 14.915, 2.374], [3.96, 5.418, 10.209], [7.883, 5.735, 9.332], [13.87, 0.217, 14.195], [9.202, 13.014, 11.067], [3.329, 9.092, 11.717], [12.336, 0.012, 3.669], [9.88, 11.88, 2.635], [10.006, 9.069, 11.618], [0.317, 11.523, 12.477], [7.737, 4.039, 5.538], [3.285, 14.526, 13.638], [7.71, 2.5, 1.666], [12.41, 7.698, 8.171], [11.274, 4.044, 7.666], [14.562, 4.386, 0.687]]}}, "structure_as_vasp_had_left_it": {"cubic_cell_side_angstrom": 14.985, "positions_angstrom": {"As": [[2.187, 5.762, 13.961], [3.684, 1.212, 8.875], [0.58, 7.215, 10.706], [9.704, 9.167, 7.292], [14.042, 10.098, 8.358], [2.265, 12.283, 10.71], [6.445, 13.821, 1.767], [13.833, 7.543, 3.238], [8.541, 0.085, 2.342], [9.441, 11.323, 12.674], [7.114, 1.759, 13.48], [5.502, 2.567, 7.809], [7.589, 8.12, 6.429], [13.806, 11.932, 1.529], [6.851, 11.533, 10.624], [10.649, 13.154, 4.832], [8.878, 6.057, 7.037], [4.199, 2.472, 10.934]], "Sb": [[6.019, 0.465, 11.35], [4.405, 6.61, 12.582], [9.539, 3.596, 10.197], [2.142, 1.822, 12.564], [3.401, 12.618, 3.048], [12.839, 2.917, 2.645], [1.148, 9.005, 1.613], [13.536, 8.945, 10.669], [14.465, 13.271, 3.75], [12.885, 3.034, 12.662], [4.744, 10.772, 6.889], [9.971, 2.237, 5.523], [5.555, 11.797, 13.118], [13.438, 13.404, 11.47], [0.735, 5.434, 3.365], [13.066, 1.656, 7.986], [3.598, 5.005, 6.487], [7.541, 7.818, 12.164], [12.175, 6.383, 5.061], [5.473, 1.595, 5.191], [11.828, 13.491, 0.596], [1.061, 13.078, 14.716], [14.723, 5.78, 8.617], [12.682, 6.592, 0.987], [2.649, 8.269, 9.414], [0.877, 14.585, 10.202], [7.781, 7.253, 2.485], [8.961, 5.729, 13.828], [12.059, 10.176, 2.843], [1.417, 1.136, 5.65]], "Te": [[6.923, 11.161, 5.065], [0.338, 3.972, 11.614], [10.715, 4.836, 3.161], [3.498, 3.534, 14.487], [8.035, 14.907, 4.934], [9.698, 1.194, 13.314], [1.448, 11.206, 4.485], [5.017, 1.067, 1.771], [11.863, 11.291, 13.634], [2.938, 6.726, 1.332], [1.72, 2.766, 7.996], [1.626, 11.062, 8.433], [10.19, 8.51, 4.749], [3.114, 3.341, 4.192], [10.152, 8.196, 0.859], [5.821, 8.601, 8.355], [5.765, 9.296, 1.865], [14.459, 8.263, 14.418], [14.093, 3.621, 5.149], [7.504, 1.271, 8.975], [12.25, 11.869, 9.105], [7.455, 13.573, 14.316], [14.966, 14.14, 7.563], [10.851, 0.027, 7.305], [3.906, 8.87, 4.344], [7.256, 9.665, 14.311], [5.248, 12.833, 9.056], [5.416, 6.478, 4.639], [1.443, 6.93, 6.472], [7.182, 4.073, 12.234], [12.696, 11.433, 5.387], [11.432, 5.361, 11.728], [8.852, 11.647, 6.972], [10.373, 3.082, 0.292], [3.737, 14.387, 5.836], [3.115, 10.895, 0.594], [11.997, 1.182, 10.614], [6.612, 5.568, 0.557], [1.744, 14.739, 2.093], [3.65, 5.509, 10.111], [7.733, 5.64, 9.357], [14.011, 0.138, 14.099], [8.909, 13.24, 10.829], [3.544, 9.26, 11.965], [12.001, 0.118, 3.487], [9.764, 11.879, 2.513], [9.779, 9.201, 11.108], [0.288, 11.235, 12.214], [7.684, 4.251, 5.452], [3.358, 14.092, 13.215], [7.544, 2.498, 1.761], [12.388, 7.395, 8.414], [11.19, 3.964, 7.702], [14.915, 4.02, 1.02]]}}, "notes_on_the_results": {"why_null": "Values of youngs_modulus_gpa, bulk_modulus_gpa and shear_modulus_gpa that aren't known to be sound are left out."}, "run_times": ["melt and quench on a learned NEP in LAMMPS, and an anneal on PET-MAD-S 1.6, 6 runs (98 to 102 atoms): 1,042 to 1,335 s each on 4 vCPUs (AMD EPYC).", "r²SCAN+rVV10 relaxation in our DFT code, 6 runs (98 to 102 atoms): 77 to 516 s each on 8 vCPUs (AMD EPYC, Intel Xeon).", "r²SCAN optical spectrum and HSE06 levels in our DFT code, 6 runs (98 to 102 atoms): 109 to 219 s each on 16 vCPUs (AMD EPYC)."]}